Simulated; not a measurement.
{"subject": "Segregation of Mg in place of Ti to the (131) twin boundary of TiSi2 (C54)", "series": ["Guests in place of Ti at the (131) twin boundary of TiSi2 (C54), in which the guest changes", "Mg in place of Ti at the grain boundaries of TiSi2 (C54), in which the boundary changes"], "method": "Plane-wave PAW r²SCAN, at a cutoff of 360 eV, with no spin–orbit coupling, zero-point energy or entropy. The periodic cell has 144 sites and one guest for every 0.73 nm² of the boundary, 8.3 Å from its images. Its size is fixed, and its second boundary, whose atoms are held, is 13.7 Å away. The learned potential PET-MAD proposed forms at the boundary from 48 starts. r²SCAN relaxed 6 of those forms, mostly the likeliest to be lowest. The perfect crystal, in a cell of 96 sites, was searched likewise. Throughout, the perfect crystal included, the guest replaces one Ti atom. It may prefer another sort of site, which isn't compared here. A guest beside a vacancy wasn't tried, and a large one may lie lower there. Relaxations ran to 0.015 eV/Å, looser than the program's default, on 5 k-points with a Gaussian smearing of 0.25 eV. Each energy is a single point on 27 k-points, at a smearing of 0.15 eV, with a search for lower electronic states, extrapolated to no smearing. In those the program solves a few k-points and interpolates to the rest, which isn't its default, and the search's trials take a coarser mesh. The other cells' meshes are about as dense. The other methods are such single points on r²SCAN's lowest structures, scaled to their own volume of TiSi2: PBEsol (330 eV, lengths × 0.996) and RPBE (330 eV, lengths × 1.0114). Neighbours are an element's atoms up to 1.25 times as far as its nearest. A segregation energy is a form's energy less that of the guest's lowest form in the perfect crystal, so a negative one means that the boundary binds it. Whether the guest would dissolve or precipitate isn't tested.", "known_errors": "In our tests on 6 cases in conducting compounds, twice the area moved the lowest segregation energy by 0.03 eV on average (3% of the mean size, and at most 0.05 eV), and the change in the work of separation by 0.02 eV on average (2% of the mean size, and at most 0.03 eV). Harder searches on other potentials found a form over 0.05 eV lower, in the bulk or at the boundary, in 1 of 20 random cases, and on the faces in 1 of 20. The wider cells were of NiAl, RuAl and TiN, the searches were in those, ZrN and TaN, and neither had a silicide or an antisite.", "lab_check": "Too few measurements could be compared to pass or fail our segregation energies in conducting compounds. Against the only one, a loosely measured free energy in NiAl, r²SCAN bound the guest too strongly, by 438% of the measured size.", "clean_boundary": {"method": "r²SCAN", "crystal": "C54", "disorientation_deg": 66.71, "energy_J_m2": 0.543, "excess_volume_A": -0.03, "work_of_separation_J_m2": 3.09, "roomiest_hole_radius_A": 1.89, "roomiest_hole_radius_in_the_bulk_A": 1.74, "repeat_in_coincidence_cells": 1, "found_by": "A search of 1,175 trials on interatomic potentials, ranked by the learned PET-MAD, varied the grains' slide, the boundary's number of atoms and its repeat, at the crystal's composition. r²SCAN relaxed the lowest candidates, and this is the lowest of those that ended soundly, or the simplest that ties with it."}, "in_the_perfect_crystal": [{"form": "in place of Ti", "r²SCAN": {"site_without_the_guest": {"neighbours": "10 Si at a mean 2.67 Å and 4 Ti at a mean 3.19 Å", "Voronoi_volume_A3": 14.0}, "guest_to_neighbours_A": {"Si": [2.63, 2.63, 2.63, 2.63, 2.84, 2.84, 2.84, 2.84, 2.89, 2.89], "Ti": [3.2, 3.2, 3.2, 3.2]}, "guest_Voronoi_volume_A3": 15.4, "largest_move_of_the_host_A": 0.11, "guest_Bader_charge_e": 1.62}}], "at_the_boundary": [{"form": "in place of Ti, 1.8 Å from the plane (the roomiest site)", "such_places_per_nm2": 2.74, "r²SCAN": {"site_without_the_guest": {"neighbours": "10 Si at a mean 2.68 Å and 4 Ti at a mean 3.33 Å", "Voronoi_volume_A3": 14.3}, "guest_to_neighbours_A": {"Si": [2.54, 2.6, 2.6, 2.68, 2.7, 2.82, 2.84, 2.84, 2.86, 2.91], "Ti": [3.12, 3.14, 3.2, 3.86]}, "guest_Voronoi_volume_A3": 15.0, "largest_move_of_the_host_A": 0.12, "guest_Bader_charge_e": 1.62, "segregation_energy_eV": -0.5}}, {"form": "in place of Ti, 1.0 Å from the plane", "such_places_per_nm2": 2.74, "r²SCAN": {"site_without_the_guest": {"neighbours": "9 Si at a mean 2.63 Å and 5 Ti at a mean 3.28 Å", "Voronoi_volume_A3": 14.2}, "guest_to_neighbours_A": {"Si": [2.6, 2.62, 2.65, 2.65, 2.68, 2.72, 2.74, 2.75, 2.82], "Ti": [3.05, 3.1, 3.21, 3.22]}, "guest_Voronoi_volume_A3": 14.9, "largest_move_of_the_host_A": 0.14, "guest_Bader_charge_e": 1.62, "segregation_energy_eV": -0.32}}, {"form": "in place of Ti, 0.4 Å from the plane", "such_places_per_nm2": 2.74, "r²SCAN": {"site_without_the_guest": {"neighbours": "10 Si at a mean 2.65 Å and 4 Ti at a mean 3.20 Å", "Voronoi_volume_A3": 14.0}, "guest_to_neighbours_A": {"Si": [2.64, 2.65, 2.69, 2.74, 2.77, 2.82, 2.82, 2.85, 2.86, 2.97], "Ti": [2.99, 3.16, 3.17, 3.31]}, "guest_Voronoi_volume_A3": 15.6, "largest_move_of_the_host_A": 0.39, "guest_Bader_charge_e": 1.62, "segregation_energy_eV": -0.13}}, {"form": "in place of Ti, 1.3 Å from the plane", "such_places_per_nm2": 2.74, "r²SCAN": {"site_without_the_guest": {"neighbours": "9 Si at a mean 2.62 Å and 5 Ti at a mean 3.17 Å", "Voronoi_volume_A3": 14.0}, "guest_to_neighbours_A": {"Si": [2.56, 2.57, 2.63, 2.65, 2.7, 2.76, 2.76, 2.81, 2.82], "Ti": [3.03, 3.06, 3.13, 3.15, 3.37]}, "guest_Voronoi_volume_A3": 14.9, "largest_move_of_the_host_A": 0.16, "guest_Bader_charge_e": 1.62, "segregation_energy_eV": -0.11}}, {"form": "in place of Ti, 2.6 Å from the plane", "such_places_per_nm2": 2.74, "r²SCAN": {"site_without_the_guest": {"neighbours": "10 Si at a mean 2.67 Å and 4 Ti at a mean 3.19 Å", "Voronoi_volume_A3": 14.1}, "guest_to_neighbours_A": {"Si": [2.6, 2.62, 2.62, 2.63, 2.79, 2.79, 2.83, 2.83, 2.85, 2.89], "Ti": [3.14, 3.17, 3.2, 3.22]}, "guest_Voronoi_volume_A3": 15.1, "largest_move_of_the_host_A": 0.13, "guest_Bader_charge_e": 1.63, "segregation_energy_eV": -0.04}}, {"form": "in place of Ti, 3.6 Å from the plane (the tightest site)", "such_places_per_nm2": 2.74, "r²SCAN": {"site_without_the_guest": {"neighbours": "10 Si at a mean 2.66 Å and 4 Ti at a mean 3.22 Å", "Voronoi_volume_A3": 13.9}, "guest_to_neighbours_A": {"Si": [2.6, 2.61, 2.64, 2.66, 2.74, 2.77, 2.81, 2.81, 2.84, 2.85], "Ti": [3.13, 3.2, 3.2, 3.32]}, "guest_Voronoi_volume_A3": 15.0, "largest_move_of_the_host_A": 0.12, "guest_Bader_charge_e": 1.63, "segregation_energy_eV": 0.16}}], "lowest_form": {"segregation_energy_eV": {"r²SCAN": -0.5, "PBEsol": -0.49, "RPBE": -0.48}, "agreement": "The methods agree on the sign. In r²SCAN, PBEsol and RPBE the boundary binds the guest. They span 0.02 eV, or 4% of the largest."}, "cohesion": {"method": "The cell is parted at the weakest cut that was found for the clean boundary (others may be as weak) by 13 Å of vacuum, with a dipole correction, and relaxed. The change in the work of separation is the guest's energy on the faces less that in its lowest form at the boundary (Rice and Wang's measure), so a positive one strengthens it and a negative one embrittles it. This is ideal brittle parting, with no plasticity, and it matters only as far as the guest gathers there. r²SCAN relaxed 2 of the potential's forms on the faces.", "lab_check": "Too few measurements could be compared to pass or fail our changes to cohesion in conducting compounds. r²SCAN had the right sign for 0 of 2 guests that mechanical tests find to strengthen NiAl's boundaries, or for 2 of 2 with the guest left where the cut finds it. No other compound was checked.", "doubts": ["Some of these results are doubtful; see the notes after them."], "with_the_guest_in_its_lowest_form_on_or_just_under_either_face": {"form": "in place of Ti, in the outermost plane of a face that ends in Si and Ti", "r²SCAN": {"site_without_the_guest": {"neighbours": "7 Si at a mean 2.67 Å and 2 Ti at a mean 3.12 Å"}, "guest_to_neighbours_A": {"Si": [2.65, 2.71, 2.76, 2.83, 2.86, 2.89, 2.92], "Ti": [3.11, 3.22]}, "largest_move_of_the_host_A": 0.16, "guest_Bader_charge_e": 1.56, "change_in_work_function_eV": -0.05, "segregation_energy_eV": -2.3}, "change_in_work_of_separation_eV_per_guest": {"r²SCAN": -1.8, "PBEsol": -1.83, "RPBE": -1.63}, "at_this_coverage": {"r²SCAN": {"J_m2": -0.39, "percent_of_the_clean_work": -12.8}}, "agreement": "The methods agree on the sign. In r²SCAN, PBEsol and RPBE it lowers the work of separation of the boundary. They span 0.20 eV, or 11% of the largest."}, "with_the_guest_left_where_that_cut_finds_it": {"form": "in place of Ti, 0.2 Å beneath the outermost plane of a face that ends in Si and Ti", "r²SCAN": {"site_without_the_guest": {"neighbours": "8 Si at a mean 2.61 Å and 3 Ti at a mean 3.19 Å"}, "guest_off_that_site_A": 0.84, "guest_to_neighbours_A": {"Si": [2.64, 2.74, 2.77, 2.81, 3.03, 3.11, 3.14], "Ti": [3.15, 3.16, 3.8]}, "largest_move_of_the_host_A": 1.06, "guest_Bader_charge_e": 1.57, "change_in_work_function_eV": 0.08, "segregation_energy_eV": -1.13}, "change_in_work_of_separation_eV_per_guest": {"r²SCAN": -0.63, "PBEsol": -0.44, "RPBE": -0.55}, "at_this_coverage": {"r²SCAN": {"J_m2": -0.14, "percent_of_the_clean_work": -4.5}}, "agreement": "The methods agree on the sign. In r²SCAN, PBEsol and RPBE it lowers the work of this parting, which isn't the easiest. They span 0.19 eV, or 30% of the largest."}, "notes_on_the_results": {"doubts": ["A form that counts on the faces moves three or more of the host's atoms by over 0.6 Å in this narrow cell, so its energy may depend on the coverage. "]}}, "structure": {"about": "The lowest form at the boundary, relaxed in r²SCAN, in Å, from the guest outwards. The boundary is normal to z.", "cell": [[6.264, 7.484, 0.0], [-3.506, 7.484, 0.0], [0.0, 0.0, 27.433]], "atoms": "Mg 0.00 0.00 0.00; Si -2.43 0.56 0.47; Si 2.49 0.57 0.45; Si 1.29 1.41 -1.76; Si -1.32 -2.26 0.54; Si 1.15 -2.44 0.19; Si -0.02 -1.53 -2.37; Si -0.25 1.59 2.34; Si -1.26 1.04 -2.32; Si 1.04 -1.11 2.42; Si -1.22 2.65 0.02; Ti 2.42 -1.09 -1.63; Ti -2.46 -1.10 -1.61; Ti 1.22 2.89 0.61; Si -1.48 -1.29 2.86; Ti 2.25 1.09 2.95; Ti -2.65 1.09 2.94; Si 1.25 -0.07 -3.92; Si -1.29 -3.58 -1.67; Si 0.08 3.93 -1.67; Si -3.66 1.40 -1.72; Si 3.69 1.05 -2.23; Ti -0.14 -0.01 4.55; Ti -0.15 -4.58 0.60; Ti 0.08 2.40 -3.95; Si -3.89 -1.09 2.39; Si 3.43 -1.32 2.92; Ti 1.14 -3.96 -2.28; Ti -1.18 -0.49 -4.56; Ti -1.28 4.01 2.35; Si 1.17 3.57 3.08; Ti 2.53 3.55 -2.26; Ti -2.68 -3.50 2.35; Si -0.22 -3.94 3.07; Si 1.05 -2.46 4.59; Si 0.10 5.29 0.53; Si 2.42 -2.60 -4.00; Si -3.62 -0.09 -3.93; Si -2.47 -2.61 -4.00; Si -0.02 -2.96 -4.51; Si -1.33 2.47 4.67; Si -2.58 -4.88 0.02; Si -2.36 1.99 -4.59; Si 2.53 2.00 -4.57; Si 2.49 5.07 0.19; Si 1.11 2.14 5.18; Si 2.31 -0.41 5.25; Si -2.57 -0.40 5.24; Ti 3.70 -0.47 -4.52; Ti -1.41 -2.88 5.16; Si 0.09 0.86 -6.29; Si 3.55 2.47 4.68; Si 1.36 4.54 -4.49; Si -1.62 -5.90 2.32; Si 1.36 6.02 -2.26; Ti 1.24 -1.61 -6.26; Ti -1.30 -5.10 -3.98; Ti 4.75 0.00 4.58; Ti -0.03 4.59 5.20; Si -1.30 0.98 6.91; Si -0.15 -1.55 6.94; Si -1.09 3.40 -6.23; Si -2.35 0.52 -6.79; Si -1.20 -2.00 -6.84; Si 2.41 5.02 4.62; Si 2.53 0.53 -6.78; Ti -3.64 -1.61 -6.26; Si -0.26 -5.35 5.18; Ti -1.36 -7.42 0.09; Ti 1.35 3.01 -6.80; Ti 1.14 0.59 7.48; Si 3.59 0.98 6.91; Si -2.46 -4.09 -6.23; Si 2.30 -1.88 7.46; Ti 1.03 -4.03 6.93; Si -2.58 -1.89 7.45; Ti 2.40 3.45 6.93; Si -0.04 3.07 7.52; Ti -0.02 -4.48 -6.81; Ti -3.74 0.59 7.48; Si 0.06 -0.63 -8.50; Si 0.18 5.49 -6.82; Si -1.41 -4.41 7.51; Ti -1.10 1.87 -8.56; Si 1.26 -3.16 -8.56; Si -1.29 -6.63 -6.29; Si 1.23 5.94 6.96; Ti -1.31 -0.54 9.20; Si 1.33 1.44 -9.12; Ti -2.38 -1.02 -9.17; Ti 3.78 1.86 -8.56; Ti 2.51 -1.02 -9.16; Si -0.13 -3.01 9.15; Si 2.41 1.94 9.24; Si -2.47 1.93 9.24; Si -1.18 -3.50 -9.06; Si -0.02 1.59 9.74; Ti 3.58 -0.54 9.21; Si -3.55 1.43 -9.12; Si 0.20 3.99 -9.05; Si 1.13 -0.93 9.81; Si 2.64 4.32 -8.56; Si 1.25 4.48 9.16; Si -3.75 -0.93 9.80; Ti -1.19 4.08 9.77; Ti -2.57 -3.41 9.77; Si -1.04 0.26 -10.86; Si 1.44 6.86 -8.49; Ti 0.12 -2.12 -10.82; Si -2.31 2.88 -10.66; Si 2.58 2.88 -10.66; Si 1.35 0.07 -11.34; Si -1.40 -5.89 9.74; Si 3.84 0.26 -10.86; Ti 0.15 2.45 -11.37; Si 2.41 0.46 11.47; Si -2.48 0.47 11.47; Si -1.28 -2.05 11.50; Si -3.53 0.07 -11.34; Ti 1.25 2.95 11.47; Si -2.29 -2.64 -11.38; Si 2.59 -2.64 -11.38; Ti -0.03 0.09 12.09; Ti 1.49 5.36 -10.82; Si 1.17 -2.41 11.99; Ti -0.13 -4.54 11.46; Si -1.20 2.56 12.06; Ti -1.23 -5.03 -11.37; Si 0.10 5.43 11.50; Si -3.71 -2.41 11.99; Si -2.57 -4.92 12.06; Si -1.21 1.18 -13.21; Si -0.09 -1.56 -13.32; Si 1.26 1.38 -13.54; Ti 1.16 -3.93 -13.13; Si 3.67 1.18 -13.21; Ti 2.54 3.55 -13.13; Ti 2.37 -1.08 -13.59; Ti -2.52 -1.08 -13.59; Si -3.62 1.38 -13.54; Si -1.30 -3.62 -13.67; Si 0.08 3.86 -13.67; Ti -1.41 -7.40 12.09; Si 1.29 5.92 -13.32"}, "run_times": ["relaxations with the learned potential PET-MAD, which propose the guest's sites, 3 runs (96 to 144 atoms): 52 to 206 s each on 16 vCPUs (AMD EPYC, Intel Xeon).", "r²SCAN relaxation, 15 runs (96 to 144 atoms): 70 to 827 s each on 8 vCPUs (AMD EPYC, AMD EPYC 9755, Intel Xeon).", "r²SCAN single point, with a search for lower electronic states, in the DFT code, 2 runs (96 atoms): 284 to 456 s each on 8 vCPUs (AMD EPYC).", "PBEsol stresses of the perfect crystal, for its lattice, in the DFT code (6 atoms): 76 s on 16 vCPUs (AMD EPYC).", "PBEsol single point, with a search for lower electronic states, in the DFT code, 2 runs (96 atoms): 204 to 220 s each on 8 vCPUs (AMD EPYC, Intel Xeon).", "RPBE stresses of the perfect crystal, for its lattice, in the DFT code (6 atoms): 59 s on 16 vCPUs (AMD EPYC).", "RPBE single point, with a search for lower electronic states, in the DFT code, 2 runs (96 atoms): 129 to 164 s each on 8 vCPUs (AMD EPYC, Intel Xeon).", "r²SCAN single point, with a search for lower electronic states, in the DFT code, 2 runs (144 atoms): 28 to 53 s each on one H200.", "r²SCAN single point, with a search for lower electronic states, in the DFT code, 8 runs (144 atoms): 281 to 951 s each on 16 vCPUs (AMD EPYC, AMD EPYC 9755, Intel Xeon).", "PBEsol single point, with a search for lower electronic states, in the DFT code, 3 runs (144 atoms): 168 to 351 s each on 16 vCPUs (AMD EPYC, Intel Xeon).", "PBEsol single point, with a search for lower electronic states, in the DFT code (144 atoms): 16 s on one H200.", "RPBE single point, with a search for lower electronic states, in the DFT code, 3 runs (144 atoms): 311 to 314 s each on 16 vCPUs (AMD EPYC, AMD EPYC 9755).", "RPBE single point, with a search for lower electronic states, in the DFT code, 2 runs (144 atoms): 17 to 21 s each on one H200.", "PBEsol single point, with a search for lower electronic states, in the DFT code (144 atoms): 26 s on one H100."]}